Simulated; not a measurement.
{"formula": "CuCrHfS4", "space_group": "P2_1/m", "property": "band gap", "method": {"name": "HSE06, without phonons or spin–orbit coupling", "program": "dft", "known_error": "In our tests HSE06 left no gap in two magnets that are measured to have one of about 1 eV or more."}, "notes": ["The calculation keeps the crystal's symmetry, so it could miss a gap that needs orbitals or charges to order, or atoms to pair.", "The remaining notes are on the crystal's structure and ground state.", "Without a U, r²SCAN can turn an insulating sulfide or selenide with moments into a metal, as r²SCAN did GaV₄S₈ in our tests, though most such metals had no gap in HSE06 either.", "r²SCAN can give a metal moments that are too large, or that the real one lacks, and can choose the wrong order."], "caution": "The crystal's structure or ground state is in some doubt; see the notes after the results.", "values": {"band_gap_eV": 0.0}, "structure": {"cell": {"a": 6.186, "b": 3.563, "c": 12.54, "beta": 100.67}, "sites": [["Cu", "2e", 0.185, 0.25, 0.3004], ["Cr", "2e", 0.2421, 0.25, 0.5132], ["Hf", "2e", 0.7449, 0.25, 0.001], ["S", "2e", 0.1285, 0.25, 0.1199], ["S", "2e", 0.3718, 0.25, 0.8796], ["S", "2e", 0.6262, 0.25, 0.6053], ["S", "2e", 0.8863, 0.25, 0.3895]], "relaxed_in": "r²SCAN", "starting_structure": "a calculated one from the Alexandria database"}, "ground_state": {"method": "r²SCAN", "program": "dft", "energy_above_hull_meV_per_atom": 90, "band_gap_eV": 0.0, "band_gap_with_spin_orbit_eV": 0.0, "magnetic_order": "ferromagnetic", "kind_of_order_is_decided_in_this_method": false}, "notes_on_the_results": {"notes": ["The valence and conduction bands overlap, by at least 0.33 eV.", "It isn't counted as a half-metal in HSE06: the minority spin has a gap of 0.07 eV, but the Fermi level lies at or beyond its upper edge.", "The remaining notes are on the crystal's structure and ground state.", "The crystal lies 90 meV per atom above another structure of this formula, one from the Materials Project in space group Imma.", "The magnetic order is undecided, since the lowest states are too close to rank with confidence."]}, "run_times": {"this_property": ["HSE06 single point with band energies (14 atoms, 70 k-points, bands at 12 k-points, spin-polarised): 2.6 min on 16 vCPUs (Intel Xeon).", "HSE06 single point with band energies (14 atoms, 70 k-points, bands at 12 k-points, spin-polarised): 80 s on 32 vCPUs (Intel Xeon).", "PBEsol+U single point, 6 runs (14 atoms, 8 k-points, spin-polarised): 7 to 15 s each on 4 vCPUs, summing to 70 s.", "PBEsol+U search for the lowest filling of the orbitals (14 atoms, 8 k-points, spin-polarised, light settings): 9 s on 4 vCPUs (AMD EPYC).", "Together these used 90 vCPU-minutes."]}}